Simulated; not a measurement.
{"material": "amorphous SiO₂/largely crystalline HfO₂ with an oxide layer of 75% Ce and 25% Ga", "family": "dipole layers between amorphous silica and largely crystalline hafnia", "design": {"dopant": "Ce", "codopant": "Ga", "share": 25}, "added_cations_1e14_per_cm2": {"Ce": 5.44, "Ga": 1.81}, "method": "Learned potentials made this structure. NEP89 quenched the two films, and PET-MAD relaxed them, and then, with every mass set to 25 u, melted the middle of the stack at 5000 K, held it at 3200 K for 4.5 ps, cooled it to 1400 K in 9 ps and then to 100 K, and relaxed it. r²SCAN at 500 eV (PAW, Γ point, dipole correction) then relaxed it for up to 12 steps, towards 0.12 eV/Å. Atoms tagged 0 stayed where the potentials put them, and those tagged 2 moved as one body. The undoped stacks' and crystalline oxides' values were calculated beforehand in the DFT code, with the same PAW files. A threshold shift is the vacuum step of a blank, which is the same stack with a layer of HfO₂, less this stack's.", "check_against_measurements": "This method missed its check: for six elements, differences between mean shifts were 0.32 V off, where 0.25 was allowed and predicting no change gives 0.44. That supports a large change's direction, and not its size. The other quantities are unchecked. No measured shift was compared for Ce. No measured shift was compared for Ga.", "limits": "There is no silicon channel, gate metal or fixed charge, and the layer was put at the interface by hand. The potentials have no explicit long-range electrostatics. PET-MAD's energies favour large dipoles more than r²SCAN's do, so it probably exaggerates differences between layers. The slab's free faces can set its gap. The melt's height is fixed by an assumed volume for each oxide, which the added thickness mostly repeats.", "note": "This is one small glass. Its step scatters from glass to glass by 0.6 to 1.2 V, depending on the layer, so only the mean of many is a prediction. A state's shares are as the DFT code divides it among the atoms, and another division would give other shares.", "zero_of_the_shifts": "The blank only adds HfO₂ to HfO₂, which should shift nothing, yet its vacuum step lies 0.26 ± 0.05 V from that of the stack with no layer, for an unknown cause. So the zero of these shifts is unsure by about that much, and those from the blank were mostly more negative than the measured ones.", "threshold_shift_of_all_cells_V": {"mean": -0.463, "standard_error": 0.065, "cells": 123, "mean_from_the_stack_with_no_layer": -0.201}, "r2SCAN": {"vacuum_step_hafnia_less_silica_eV": -0.352, "slab_gap_eV": 0.626, "highest_filled_state_shares": {"Si": 0.0, "O": 0.96, "Hf": 0.04, "Ce": 0.0, "Ga": 0.0}, "lowest_empty_state_shares": {"Si": 0.0, "O": 0.04, "Hf": 0.0, "Ce": 0.96, "Ga": 0.0}, "threshold_shift_V": -1.021, "largest_force_left_eV_per_angstrom": 0.091, "dopants": {"Ce": {"effective_coordination_number": 4.7, "oxygen_bond_angstrom": 2.229, "share_of_its_oxygens_on_Si": 0.46, "share_of_its_oxygens_on_Hf": 0.62}, "Ga": {"effective_coordination_number": 4.16, "oxygen_bond_angstrom": 1.868, "share_of_its_oxygens_on_Si": 0.33, "share_of_its_oxygens_on_Hf": 0.89}}, "Si_O_Si_bridges": 39, "oxygens_on_one_Si": 18, "O_O_bonds": 0}, "structure_from_the_learned_potentials": {"cell_angstrom": [10.5, 10.5, 29.0], "elements": "Si Si Si O Si O Si O O O O Si Si Si Si O O Si O Si Si O O Si O Si O O Si O O Si O Si O Si Si O Si Si Si O O O O O O O O Si O O O O Si O O O O O O O O O O O O O O O O O O Hf Hf O O O O O O O O O Hf O O O O O O O O Hf O O O Hf O Hf O O Hf O Hf Hf Hf O O O Hf O O Hf Hf O O Hf O O Hf Hf O O O Hf Hf O O Hf Hf O Hf O O O O Hf Hf O O Hf O O Ce O O O O Ce O Ce Ce O O O Ga O O O O Ce Ga O O Ce O", "tags": "10111100011101110101110110100110100001000111000001010100100100000101011121111211211122212221211122121122112222222211222211212111121121211212122111111111111111111111111", "positions_angstrom": [[5.487, 7.576, 11.001], [4.583, 10.281, 6.084], [5.942, 4.984, 12.074], [0.664, 0.272, 11.053], [1.614, 7.554, 14.069], [8.624, 3.761, 9.985], [7.96, 3.932, 8.47], [3.571, 0.845, 5.326], [2.392, 4.998, 7.588], [0.271, 4.79, 11.438], [5.748, 6.991, 9.544], [8.175, 6.868, 11.75], [2.43, 1.911, 5.843], [0.247, 2.098, 13.252], [5.038, 2.88, 10.475], [2.85, 1.027, 9.884], [4.439, 0.126, 7.687], [1.579, 1.557, 10.747], [9.932, 1.533, 7.343], [9.983, 3.512, 10.838], [9.647, 10.279, 10.79], [5.896, 4.272, 10.609], [4.771, 2.489, 8.865], [8.793, 6.29, 16.373], [3.656, 3.244, 11.303], [3.667, 1.329, 8.489], [3.048, 6.189, 9.754], [2.744, 3.464, 5.415], [8.448, 7.494, 6.641], [9.204, 7.582, 12.736], [4.045, 0.756, 12.901], [3.612, 7.319, 6.371], [5.965, 1.821, 11.309], [7.721, 10.218, 5.903], [0.664, 5.128, 5.722], [2.115, 6.365, 8.42], [6.062, 6.389, 8.11], [9.593, 2.509, 12.133], [2.249, 4.91, 5.964], [8.604, 1.15, 8.196], [9.87, 1.815, 5.739], [9.757, 4.947, 16.11], [9.931, 8.813, 10.192], [8.734, 10.318, 12.125], [9.361, 3.34, 5.401], [0.924, 1.578, 5.274], [7.606, 2.42, 8.011], [9.434, 7.773, 7.919], [8.337, 8.736, 5.601], [9.839, 7.423, 9.414], [4.711, 6.505, 7.25], [10.454, 1.36, 16.682], [7.852, 10.403, 7.515], [3.342, 10.061, 15.4], [9.651, 4.77, 6.145], [9.295, 4.494, 7.718], [0.699, 6.571, 9.217], [6.132, 10.405, 5.558], [3.072, 6.178, 5.315], [8.774, 6.546, 10.262], [4.128, 8.732, 5.785], [7.008, 7.414, 7.335], [8.808, 6.131, 5.811], [6.715, 4.896, 8.099], [2.352, 7.602, 7.381], [8.75, 7.629, 15.497], [8.712, 0.802, 5.159], [0.686, 6.253, 14.028], [2.51, 1.845, 7.47], [8.946, 0.761, 9.706], [7.463, 5.51, 12.329], [0.673, 2.692, 10.016], [8.697, 1.61, 23.767], [1.032, 8.606, 18.753], [0.694, 1.62, 18.561], [4.759, 8.677, 20.185], [0.556, 9.334, 17.055], [8.667, 3.361, 21.813], [5.115, 0.289, 17.861], [9.979, 1.809, 20.135], [1.012, 8.596, 23.841], [2.366, 7.661, 12.625], [7.224, 7.864, 19.08], [2.504, 1.978, 15.034], [4.821, 5.098, 22.297], [8.7, 8.602, 23.777], [8.664, 10.349, 21.821], [6.954, 7.94, 11.595], [5.941, 3.352, 22.001], [3.451, 1.603, 23.779], [8.67, 6.86, 21.811], [4.306, 1.576, 20.088], [0.697, 6.854, 22.012], [3.627, 3.36, 19.56], [4.563, 4.992, 20.123], [10.018, 5.091, 20.034], [3.452, 8.593, 23.767], [7.411, 6.851, 23.393], [2.441, 1.042, 17.543], [10.077, 5.106, 22.298], [4.626, 2.984, 17.754], [7.607, 3.564, 14.702], [7.405, 3.356, 23.393], [3.418, 6.832, 21.819], [8.747, 6.804, 19.742], [3.729, 10.171, 19.403], [10.077, 8.601, 22.31], [3.411, 10.355, 21.822], [3.412, 3.342, 21.813], [3.45, 5.089, 23.773], [10.077, 1.604, 22.305], [1.01, 1.604, 23.835], [1.007, 5.104, 23.831], [7.408, 10.353, 23.401], [3.606, 2.71, 13.409], [9.685, 3.275, 18.042], [0.689, 3.354, 22.015], [2.162, 10.35, 23.41], [6.261, 8.599, 23.825], [0.69, 10.351, 22.027], [8.485, 3.365, 19.768], [1.306, 0.112, 15.628], [6.256, 5.102, 23.822], [7.231, 2.654, 17.085], [8.697, 5.11, 23.764], [2.955, 6.806, 16.992], [8.951, 2.692, 15.979], [3.11, 8.55, 18.136], [5.38, 4.05, 13.27], [2.16, 6.846, 23.404], [3.991, 1.22, 16.321], [1.65, 10.357, 19.544], [4.82, 1.603, 22.303], [10.06, 8.352, 20.091], [6.258, 1.609, 23.826], [7.406, 5.196, 19.622], [0.068, 3.204, 14.441], [4.828, 8.597, 22.3], [0.422, 4.973, 18.044], [5.936, 10.353, 22.016], [9.542, 6.627, 17.833], [2.161, 3.35, 23.402], [5.943, 6.848, 22.002], [1.721, 3.409, 18.903], [6.888, 1.502, 13.264], [7.292, 5.731, 16.575], [4.947, 6.309, 11.962], [0.806, 8.897, 14.456], [8.298, 1.056, 14.856], [8.918, 9.226, 14.052], [0.192, 0.671, 13.972], [2.261, 5.612, 11.649], [5.991, 4.206, 15.86], [7.064, 2.064, 19.763], [4.655, 5.969, 17.291], [1.853, 5.048, 16.52], [1.12, 4.69, 14.833], [6.372, 9.944, 13.775], [1.674, 2.133, 12.361], [2.877, 7.399, 15.117], [2.583, 4.456, 13.63], [4.302, 9.335, 13.352], [6.081, 1.8, 18.33], [4.554, 8.828, 11.26], [1.586, 6.584, 18.553], [5.572, 6.747, 19.252], [5.12, 2.244, 14.951]]}, "structure_after_r2SCAN": {"cell_angstrom": [10.5, 10.5, 29.0], "elements": "Si Si Si O Si O Si O O O O Si Si Si Si O O Si O Si Si O O Si O Si O O Si O O Si O Si O Si Si O Si Si Si O O O O O O O O Si O O O O Si O O O O O O O O O O O O O O O O O O Hf Hf O O O O O O O O O Hf O O O O O O O O Hf O O O Hf O Hf O O Hf O Hf Hf Hf O O O Hf O O Hf Hf O O Hf O O Hf Hf O O O Hf Hf O O Hf Hf O Hf O O O O Hf Hf O O Hf O O Ce O O O O Ce O Ce Ce O O O Ga O O O O Ce Ga O O Ce O", "tags": "10111100011101110101110110100110100001000111000001010100100100000101011121111211211122212221211122121122112222222211222211212111121121211212122111111111111111111111111", "positions_angstrom": [[5.496, 7.605, 10.961], [4.583, 10.281, 6.084], [5.931, 5.034, 12.063], [0.651, 0.23, 10.999], [1.67, 7.534, 13.948], [8.61, 3.74, 9.982], [7.96, 3.932, 8.47], [3.571, 0.845, 5.326], [2.392, 4.998, 7.588], [0.272, 4.74, 11.388], [5.76, 6.971, 9.541], [8.172, 6.878, 11.722], [2.43, 1.911, 5.843], [0.292, 2.027, 13.162], [5.071, 2.916, 10.445], [2.85, 0.991, 9.861], [4.439, 0.126, 7.687], [1.557, 1.514, 10.676], [9.932, 1.533, 7.343], [9.986, 3.471, 10.792], [9.625, 10.25, 10.769], [5.887, 4.33, 10.596], [4.771, 2.489, 8.865], [8.896, 6.192, 16.269], [3.685, 3.258, 11.253], [3.667, 1.329, 8.489], [3.06, 6.207, 9.743], [2.744, 3.464, 5.415], [8.448, 7.494, 6.641], [9.229, 7.582, 12.681], [4.14, 0.758, 12.798], [3.612, 7.319, 6.371], [6.035, 1.878, 11.254], [7.721, 10.218, 5.903], [0.664, 5.128, 5.722], [2.115, 6.365, 8.42], [6.062, 6.389, 8.11], [9.615, 2.448, 12.075], [2.249, 4.91, 5.964], [8.604, 1.15, 8.196], [9.87, 1.815, 5.739], [9.861, 4.871, 15.93], [9.904, 8.779, 10.196], [8.711, 10.311, 12.101], [9.361, 3.34, 5.401], [0.924, 1.578, 5.274], [7.606, 2.42, 8.011], [9.434, 7.773, 7.919], [8.337, 8.736, 5.601], [9.827, 7.396, 9.406], [4.711, 6.505, 7.25], [10.508, 1.259, 16.548], [7.852, 10.403, 7.515], [3.421, 9.998, 15.233], [9.651, 4.77, 6.145], [9.295, 4.494, 7.718], [0.702, 6.561, 9.225], [6.132, 10.405, 5.558], [3.072, 6.178, 5.315], [8.752, 6.515, 10.235], [4.128, 8.732, 5.785], [7.008, 7.414, 7.335], [8.808, 6.131, 5.811], [6.715, 4.896, 8.099], [2.352, 7.602, 7.381], [8.783, 7.529, 15.406], [8.712, 0.802, 5.159], [0.766, 6.218, 13.823], [2.51, 1.845, 7.47], [8.93, 0.746, 9.702], [7.451, 5.543, 12.336], [0.649, 2.644, 9.94], [8.849, 1.462, 23.604], [1.162, 8.508, 18.62], [0.795, 1.503, 18.414], [4.914, 8.526, 20.01], [0.642, 9.264, 16.953], [8.819, 3.213, 21.649], [5.212, 0.177, 17.685], [10.1, 1.688, 19.972], [1.165, 8.448, 23.677], [2.418, 7.691, 12.512], [7.373, 7.722, 18.898], [2.59, 1.913, 14.913], [4.974, 4.951, 22.134], [8.853, 8.455, 23.613], [8.816, 10.202, 21.657], [6.961, 7.963, 11.565], [6.094, 3.204, 21.837], [3.604, 1.455, 23.616], [8.822, 6.713, 21.648], [4.465, 1.442, 19.913], [0.849, 6.707, 21.848], [3.735, 3.225, 19.45], [4.709, 4.84, 19.939], [10.158, 4.964, 19.879], [3.605, 8.446, 23.604], [7.563, 6.704, 23.23], [2.496, 0.93, 17.338], [10.229, 4.959, 22.135], [4.71, 2.859, 17.61], [7.683, 3.472, 14.564], [7.558, 3.208, 23.23], [3.57, 6.684, 21.656], [8.892, 6.682, 19.599], [3.874, 10.03, 19.276], [10.229, 8.454, 22.146], [3.564, 10.208, 21.659], [3.565, 3.195, 21.65], [3.603, 4.942, 23.61], [10.23, 1.456, 22.142], [1.162, 1.457, 23.672], [1.16, 4.956, 23.668], [7.561, 10.206, 23.238], [3.653, 2.679, 13.318], [9.792, 3.197, 17.88], [0.842, 3.206, 21.851], [2.314, 10.202, 23.247], [6.414, 8.452, 23.661], [0.843, 10.204, 21.864], [8.605, 3.248, 19.624], [1.387, 0.047, 15.525], [6.408, 4.955, 23.659], [7.311, 2.566, 16.945], [8.85, 4.963, 23.6], [3.058, 6.711, 16.845], [9.053, 2.625, 15.877], [3.246, 8.44, 17.974], [5.372, 4.104, 13.26], [2.313, 6.698, 23.24], [4.082, 1.156, 16.194], [1.805, 10.254, 19.386], [4.973, 1.456, 22.139], [10.202, 8.222, 19.941], [6.411, 1.461, 23.663], [7.542, 5.078, 19.495], [0.138, 3.119, 14.351], [4.981, 8.45, 22.137], [0.571, 4.862, 17.93], [6.088, 10.205, 21.853], [9.692, 6.513, 17.695], [2.313, 3.202, 23.238], [6.095, 6.7, 21.839], [1.846, 3.286, 18.748], [6.964, 1.465, 13.196], [7.417, 5.596, 16.536], [4.949, 6.37, 11.958], [0.828, 8.828, 14.392], [8.394, 0.984, 14.761], [8.964, 9.207, 14.029], [0.262, 0.592, 13.862], [2.247, 5.601, 11.616], [6.077, 4.124, 15.765], [7.198, 1.941, 19.6], [4.764, 5.873, 17.095], [1.942, 4.983, 16.362], [1.11, 4.667, 14.712], [6.44, 9.928, 13.751], [1.706, 2.093, 12.266], [2.925, 7.341, 14.987], [2.577, 4.404, 13.523], [4.357, 9.314, 13.26], [6.181, 1.677, 18.195], [4.576, 8.874, 11.153], [1.727, 6.48, 18.425], [5.718, 6.609, 19.082], [5.206, 2.189, 14.825]]}, "run_times": ["melt and quench of 2 cells with the learned potential PET-MAD, 64 runs (167 atoms): 2,063 to 5,001 s each on 4 vCPUs (AMD EPYC, Intel Xeon).", "r²SCAN relaxation, 128 runs (167 atoms): 434 to 13,799 s each on 16 vCPUs (AMD EPYC, Intel Xeon).", "HSE06 single point, 4 runs (167 atoms): 563 to 1,136 s each on 16 vCPUs (AMD EPYC, Intel Xeon)."]}